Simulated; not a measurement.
{"series": "H on O in cubic SrTiO₃", "what_changes": "the dopant's concentration, and with it the shape of its ordered array", "about": "These values are gathered from the members' own records, and the series may have further members that aren't given here. A pair of members is compared in the methods that have both. The methods disagree on it if two put it in opposite orders, each by more than any stated margin, and it's otherwise too close to tell if one is within that margin. Signs are counted likewise. A percentage is null where the mean size is within the margin. Agreement between methods doesn't show that they're right.", "quantities": [{"quantity": "free electrons for each dopant, with holes negative", "methods_and_checks": ["Plane-wave PAW calculations in VASP 6.6.1 (our patched build) of ordered supercells with the undoped lattice, on r²SCAN's structures (with rVV10 in a layered host), with no spin–orbit coupling. Our own script unfolds their bands onto the host's."], "members": [{"member": "1.23% of the O sites (6.2×10²⁰ cm⁻³)", "r²SCAN": 1.0, "TASK": 1.0, "LAK": 1.0}, {"member": "2.08% of the O sites (1.0×10²¹ cm⁻³)", "HSE06": 1.0, "r²SCAN": 1.0, "TASK": 1.0, "LAK": 1.0}, {"member": "4.17% of the O sites (2.1×10²¹ cm⁻³)", "HSE06": 1.0, "r²SCAN": 1.0, "TASK": 1.0, "LAK": 1.0}], "agreement": {"margin": 0.15, "all methods": {"on_each_member's_sign": {"agree": 3, "disagree": 0}, "on_each_pair's_order": {"agree": 0, "disagree": 0, "too_close_to_tell": 3}}, "TASK against r²SCAN": {"on_each_member's_sign": {"agree": 3, "disagree": 0}, "on_each_pair's_order": {"agree": 0, "disagree": 0, "too_close_to_tell": 3}, "mean_difference": 0.0, "mean_absolute_difference_as_percent_of_the_mean_size": 0.0, "mean_absolute_difference_in_changes_between_members_as_percent_of_their_mean_size": null}, "LAK against r²SCAN": {"on_each_member's_sign": {"agree": 3, "disagree": 0}, "on_each_pair's_order": {"agree": 0, "disagree": 0, "too_close_to_tell": 3}, "mean_difference": 0.0, "mean_absolute_difference_as_percent_of_the_mean_size": 0.0, "mean_absolute_difference_in_changes_between_members_as_percent_of_their_mean_size": null}, "HSE06 against r²SCAN": {"on_each_member's_sign": {"agree": 2, "disagree": 0}, "on_each_pair's_order": {"agree": 0, "disagree": 0, "too_close_to_tell": 1}, "mean_difference": 0.0, "mean_absolute_difference_as_percent_of_the_mean_size": 0.0, "mean_absolute_difference_in_changes_between_members_as_percent_of_their_mean_size": null}}}, {"quantity": "the change in the gap between the host's band edges, at the undoped lattice, in eV", "methods_and_checks": ["Plane-wave PAW calculations in VASP 6.6.1 (our patched build) of ordered supercells with the undoped lattice, on r²SCAN's structures (with rVV10 in a layered host), with no spin–orbit coupling. Our own script unfolds their bands onto the host's. None of these functionals has the carriers' dynamical screening, which narrows a real doped crystal's gap, and only the hybrid has part of their exchange. The gap's narrowing by carriers missed our check: for Si in β-Ga₂O₃ and Zn in GaAs, HSE06 gave only about 12% of that inferred from measurements, and the meta-GGAs about 5%. For 11 isovalent dopants in tetrahedral hosts and In₂O₃, HSE06's change of gap, with the lattice free, always had the measured sign, and a median error of 0.02 eV, or 18% (15 to 34% in the meta-GGAs). It missed our check on the differences between one host's dopants. The array's shape matters. For 147 dopants in two shapes of cell, scaled to one concentration, r²SCAN's change of gap differed by a median of 0.012 eV (28% of it), and for one in ten by over 0.04 eV, or more than its own size. The edges are the host's own, at R and at Γ, and each is the mean of any states that the dopant splits, at one k-point of the cell. Its own states, a split-off one or another valley may lie further into the gap."], "members": [{"member": "1.23% of the O sites (6.2×10²⁰ cm⁻³)", "r²SCAN": 0.094, "TASK": 0.101, "LAK": 0.093}, {"member": "2.08% of the O sites (1.0×10²¹ cm⁻³)", "HSE06": 0.124, "r²SCAN": 0.151, "TASK": 0.162, "LAK": 0.15}, {"member": "4.17% of the O sites (2.1×10²¹ cm⁻³)", "HSE06": 0.221, "r²SCAN": 0.261, "TASK": 0.284, "LAK": 0.24}], "agreement": {"margin": 0.01, "all methods": {"on_each_member's_sign": {"agree": 3, "disagree": 0}, "on_each_pair's_order": {"agree": 3, "disagree": 0}}, "TASK against r²SCAN": {"on_each_member's_sign": {"agree": 3, "disagree": 0}, "on_each_pair's_order": {"agree": 3, "disagree": 0}, "mean_difference": 0.0137, "mean_absolute_difference_as_percent_of_the_mean_size": 8.1, "mean_absolute_difference_in_changes_between_members_as_percent_of_their_mean_size": 9.6}, "LAK against r²SCAN": {"on_each_member's_sign": {"agree": 3, "disagree": 0}, "on_each_pair's_order": {"agree": 3, "disagree": 0}, "mean_difference": -0.00767, "mean_absolute_difference_as_percent_of_the_mean_size": 4.5, "mean_absolute_difference_in_changes_between_members_as_percent_of_their_mean_size": 12.0}, "HSE06 against r²SCAN": {"on_each_member's_sign": {"agree": 2, "disagree": 0}, "on_each_pair's_order": {"agree": 1, "disagree": 0}, "mean_difference": -0.0335, "mean_absolute_difference_as_percent_of_the_mean_size": 16.3, "mean_absolute_difference_in_changes_between_members_as_percent_of_their_mean_size": 11.8}}}, {"quantity": "the change in the gap once the lattice is free, in eV", "methods_and_checks": ["Plane-wave PAW calculations in VASP 6.6.1 (our patched build) of ordered supercells with the undoped lattice, on r²SCAN's structures (with rVV10 in a layered host), with no spin–orbit coupling. Our own script unfolds their bands onto the host's. None of these functionals has the carriers' dynamical screening, which narrows a real doped crystal's gap, and only the hybrid has part of their exchange. The gap's narrowing by carriers missed our check: for Si in β-Ga₂O₃ and Zn in GaAs, HSE06 gave only about 12% of that inferred from measurements, and the meta-GGAs about 5%. For 11 isovalent dopants in tetrahedral hosts and In₂O₃, HSE06's change of gap, with the lattice free, always had the measured sign, and a median error of 0.02 eV, or 18% (15 to 34% in the meta-GGAs). It missed our check on the differences between one host's dopants. The array's shape matters. For 147 dopants in two shapes of cell, scaled to one concentration, r²SCAN's change of gap differed by a median of 0.012 eV (28% of it), and for one in ten by over 0.04 eV, or more than its own size. The edges are the host's own, at R and at Γ, and each is the mean of any states that the dopant splits, at one k-point of the cell. Its own states, a split-off one or another valley may lie further into the gap. To that is added the undoped host's change of gap, in r²SCAN, under the strain that would free the doped cell."], "members": [{"member": "1.23% of the O sites (6.2×10²⁰ cm⁻³)", "r²SCAN": 0.094, "TASK": 0.1, "LAK": 0.093}, {"member": "2.08% of the O sites (1.0×10²¹ cm⁻³)", "HSE06": 0.122, "r²SCAN": 0.149, "TASK": 0.16, "LAK": 0.148}, {"member": "4.17% of the O sites (2.1×10²¹ cm⁻³)", "HSE06": 0.217, "r²SCAN": 0.257, "TASK": 0.281, "LAK": 0.237}], "agreement": {"margin": 0.01, "all methods": {"on_each_member's_sign": {"agree": 3, "disagree": 0}, "on_each_pair's_order": {"agree": 3, "disagree": 0}}, "TASK against r²SCAN": {"on_each_member's_sign": {"agree": 3, "disagree": 0}, "on_each_pair's_order": {"agree": 3, "disagree": 0}, "mean_difference": 0.0137, "mean_absolute_difference_as_percent_of_the_mean_size": 8.2, "mean_absolute_difference_in_changes_between_members_as_percent_of_their_mean_size": 11.0}, "LAK against r²SCAN": {"on_each_member's_sign": {"agree": 3, "disagree": 0}, "on_each_pair's_order": {"agree": 3, "disagree": 0}, "mean_difference": -0.00733, "mean_absolute_difference_as_percent_of_the_mean_size": 4.4, "mean_absolute_difference_in_changes_between_members_as_percent_of_their_mean_size": 11.7}, "HSE06 against r²SCAN": {"on_each_member's_sign": {"agree": 2, "disagree": 0}, "on_each_pair's_order": {"agree": 1, "disagree": 0}, "mean_difference": -0.0335, "mean_absolute_difference_as_percent_of_the_mean_size": 16.5, "mean_absolute_difference_in_changes_between_members_as_percent_of_their_mean_size": 12.0}}}, {"quantity": "the Fermi level's depth into the conduction band, in eV", "methods_and_checks": ["Plane-wave PAW calculations in VASP 6.6.1 (our patched build) of ordered supercells with the undoped lattice, on r²SCAN's structures (with rVV10 in a layered host), with no spin–orbit coupling. Our own script unfolds their bands onto the host's. The rise of the absorption edge, or of the Fermi level over the valence edge, missed our check: for 10 donors in oxides and GaN, HSE06's was always above the measured one, by a median of 0.24 eV, or 82%, and the meta-GGAs' by 0.23 to 0.29 eV. It had the right order in 39 of the 41 pairs of one lab's samples that differ by over 0.05 eV. Between two shapes of cell, for 120 donors and acceptors in r²SCAN, the dopant's effect on the Fermi level differed by a median of 0.006 eV (2% of its depth), and for one in ten by over 0.04 eV (9%). Its effect on the mass differed by under 4% of the mass for nine in ten."], "members": [{"member": "1.23% of the O sites (6.2×10²⁰ cm⁻³)", "r²SCAN": 0.108, "TASK": 0.099, "LAK": 0.104}, {"member": "2.08% of the O sites (1.0×10²¹ cm⁻³)", "HSE06": 0.171, "r²SCAN": 0.148, "TASK": 0.135, "LAK": 0.144}, {"member": "4.17% of the O sites (2.1×10²¹ cm⁻³)", "HSE06": 0.242, "r²SCAN": 0.204, "TASK": 0.189, "LAK": 0.197}], "agreement": {"margin": 0.03, "all methods": {"on_each_member's_sign": {"agree": 3, "disagree": 0}, "on_each_pair's_order": {"agree": 3, "disagree": 0}}, "TASK against r²SCAN": {"on_each_member's_sign": {"agree": 3, "disagree": 0}, "on_each_pair's_order": {"agree": 3, "disagree": 0}, "mean_difference": -0.0123, "mean_absolute_difference_as_percent_of_the_mean_size": 8.0, "mean_absolute_difference_in_changes_between_members_as_percent_of_their_mean_size": 6.2}, "LAK against r²SCAN": {"on_each_member's_sign": {"agree": 3, "disagree": 0}, "on_each_pair's_order": {"agree": 3, "disagree": 0}, "mean_difference": -0.005, "mean_absolute_difference_as_percent_of_the_mean_size": 3.3, "mean_absolute_difference_in_changes_between_members_as_percent_of_their_mean_size": 3.1}, "HSE06 against r²SCAN": {"on_each_member's_sign": {"agree": 2, "disagree": 0}, "on_each_pair's_order": {"agree": 1, "disagree": 0}, "mean_difference": 0.0305, "mean_absolute_difference_as_percent_of_the_mean_size": 17.3, "mean_absolute_difference_in_changes_between_members_as_percent_of_their_mean_size": 26.8}}}, {"quantity": "the electrons' optical mass, in free electron masses", "methods_and_checks": ["Plane-wave PAW calculations in VASP 6.6.1 (our patched build) of ordered supercells with the undoped lattice, on r²SCAN's structures (with rVV10 in a layered host), with no spin–orbit coupling. Our own script unfolds their bands onto the host's. The masses missed our check against measured plasma energies: for 10 pairs of host and dopant, HSE06's median error was 32%, and the meta-GGAs' 19 to 34%. In HSE06, Mo in In₂O₃ got no mass, and counts as a miss. P in Ge was within 1%, Sn in In₂O₃ about 10% too light, C in GaAs 45% too heavy, and Nb in SrTiO₃ 65% too light. Two labs' masses for Al in ZnO themselves differ by a factor of 1.8. Between two shapes of cell, for 120 donors and acceptors in r²SCAN, the dopant's effect on the Fermi level differed by a median of 0.006 eV (2% of its depth), and for one in ten by over 0.04 eV (9%). Its effect on the mass differed by under 4% of the mass for nine in ten."], "members": [{"member": "1.23% of the O sites (6.2×10²⁰ cm⁻³)", "r²SCAN": 0.746, "TASK": 0.774, "LAK": 0.781}, {"member": "2.08% of the O sites (1.0×10²¹ cm⁻³)", "HSE06": 0.709, "r²SCAN": 0.771, "TASK": 0.795, "LAK": 0.805}, {"member": "4.17% of the O sites (2.1×10²¹ cm⁻³)", "HSE06": 0.873, "r²SCAN": 0.972, "TASK": 1.01, "LAK": 1.02}], "agreement": {"margin": 0.07, "all methods": {"on_each_member's_sign": {"agree": 3, "disagree": 0}, "on_each_pair's_order": {"agree": 2, "disagree": 0, "too_close_to_tell": 1}}, "TASK against r²SCAN": {"on_each_member's_sign": {"agree": 3, "disagree": 0}, "on_each_pair's_order": {"agree": 2, "disagree": 0, "too_close_to_tell": 1}, "mean_difference": 0.03, "mean_absolute_difference_as_percent_of_the_mean_size": 3.6, "mean_absolute_difference_in_changes_between_members_as_percent_of_their_mean_size": 6.2}, "LAK against r²SCAN": {"on_each_member's_sign": {"agree": 3, "disagree": 0}, "on_each_pair's_order": {"agree": 2, "disagree": 0, "too_close_to_tell": 1}, "mean_difference": 0.039, "mean_absolute_difference_as_percent_of_the_mean_size": 4.7, "mean_absolute_difference_in_changes_between_members_as_percent_of_their_mean_size": 6.2}, "HSE06 against r²SCAN": {"on_each_member's_sign": {"agree": 2, "disagree": 0}, "on_each_pair's_order": {"agree": 1, "disagree": 0}, "mean_difference": -0.0805, "mean_absolute_difference_as_percent_of_the_mean_size": 9.2, "mean_absolute_difference_in_changes_between_members_as_percent_of_their_mean_size": 18.4}}}, {"quantity": "the electrons' optical mass over that of the undoped host's rigid bands with as many, less one, in %", "methods_and_checks": ["Plane-wave PAW calculations in VASP 6.6.1 (our patched build) of ordered supercells with the undoped lattice, on r²SCAN's structures (with rVV10 in a layered host), with no spin–orbit coupling. Our own script unfolds their bands onto the host's. Between two shapes of cell, for 120 donors and acceptors in r²SCAN, the dopant's effect on the Fermi level differed by a median of 0.006 eV (2% of its depth), and for one in ten by over 0.04 eV (9%). Its effect on the mass differed by under 4% of the mass for nine in ten."], "members": [{"member": "1.23% of the O sites (6.2×10²⁰ cm⁻³)", "r²SCAN": 5.0, "TASK": 4.0, "LAK": 5.0}, {"member": "2.08% of the O sites (1.0×10²¹ cm⁻³)", "HSE06": 3.0, "r²SCAN": 5.0, "TASK": 5.0, "LAK": 5.0}, {"member": "4.17% of the O sites (2.1×10²¹ cm⁻³)", "HSE06": 20.0, "r²SCAN": 24.0, "TASK": 26.0, "LAK": 24.0}], "agreement": {"margin": 8.0, "all methods": {"on_each_member's_sign": {"agree": 1, "disagree": 0, "too_close_to_tell": 2}, "on_each_pair's_order": {"agree": 2, "disagree": 0, "too_close_to_tell": 1}}, "TASK against r²SCAN": {"on_each_member's_sign": {"agree": 1, "disagree": 0, "too_close_to_tell": 2}, "on_each_pair's_order": {"agree": 2, "disagree": 0, "too_close_to_tell": 1}, "mean_difference": 0.333, "mean_absolute_difference_as_percent_of_the_mean_size": 8.8, "mean_absolute_difference_in_changes_between_members_as_percent_of_their_mean_size": 15.8}, "LAK against r²SCAN": {"on_each_member's_sign": {"agree": 1, "disagree": 0, "too_close_to_tell": 2}, "on_each_pair's_order": {"agree": 2, "disagree": 0, "too_close_to_tell": 1}, "mean_difference": 0.0, "mean_absolute_difference_as_percent_of_the_mean_size": 0.0, "mean_absolute_difference_in_changes_between_members_as_percent_of_their_mean_size": 0.0}, "HSE06 against r²SCAN": {"on_each_member's_sign": {"agree": 1, "disagree": 0, "too_close_to_tell": 1}, "on_each_pair's_order": {"agree": 1, "disagree": 0}, "mean_difference": -3.0, "mean_absolute_difference_as_percent_of_the_mean_size": 20.7, "mean_absolute_difference_in_changes_between_members_as_percent_of_their_mean_size": 10.5}}}, {"quantity": "the lattice's mean linear strain over the dopants' density, in Å³", "methods_and_checks": ["r²SCAN in VASP 6.6.1 (our patched build): the stress of an ordered supercell, relaxed at the undoped lattice, over the host's stiffness. Against measured lattices, for 17 dopants in Si, Ge, diamond, GaAs, GaSb and two oxides, the median error in the strain over the dopants' density was 0.25 Å³, or 9%, with every sign right, which passed our check. In those oxides, Nb's in SrTiO₃ was 1% too large, and Sn's in In₂O₃ 37% too small. It has no layered host."], "members": [{"member": "1.23% of the O sites (6.2×10²⁰ cm⁻³)", "r²SCAN": 0.18}, {"member": "2.08% of the O sites (1.0×10²¹ cm⁻³)", "r²SCAN": 0.29}, {"member": "4.17% of the O sites (2.1×10²¹ cm⁻³)", "r²SCAN": 0.27}]}]}